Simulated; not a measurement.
{"formula": "GeS", "space_group": "Fm-3m", "property": "band gap", "method": {"name": "HSE06, without phonons or spin–orbit coupling, but for the values that name the coupling", "program": "dft", "known_error": "In our tests on 27 semiconductors to which it gave under 1 eV, HSE06 missed the measured gap by 0.2 eV on average."}, "notes": ["The change that spin–orbit coupling makes to the gap is from HSE06 made self-consistent with it."], "caution": "Some of these results are doubtful; see the notes after them.", "structure": {"cell": {"a": 5.395}, "sites": [["Ge", "4a", 0, 0, 0], ["S", "4b", 0.5, 0.5, 0.5]], "relaxed_in": "r²SCAN", "starting_structure": "a calculated one from the Open Quantum Materials Database"}, "values": {"band_gap_eV": 0.08, "gap_type": "direct", "valence_top_at": "L", "conduction_bottom_at": "L", "least_direct_gap_eV": 0.08, "band_gap_with_spin_orbit_eV": 0.06, "least_direct_gap_with_spin_orbit_eV": 0.06}, "measured": ["Measured on GeS (Pnma): band gap 1.65 eV.", "Measured on GeS (phase not stated): band gap 1.65 eV (indirect, bulk).", "Measured on GeS (Pnma): smallest direct gap 1.6 eV (single crystal, room-temperature absorption).", "Measured on GeS (Pnma): smallest direct gap 1.59 eV (single crystal, 295 K, photoreflectance).", "Measured on GeS (Pnma): smallest direct gap 1.7 eV (single crystal, 20 K, photoreflectance)."], "ground_state": {"method": "r²SCAN", "program": "dft", "energy_above_hull_meV_per_atom": 163, "band_gap_eV": 0.0, "magnetic_order": "none"}, "notes_on_the_results": {"notes": ["In so narrow a gap the coupling may have inverted the bands, which this calculation doesn't check.", "The remaining notes are on the crystal's structure and ground state.", "Another structure of this formula, a measured one (COD 2107064) in space group Pnma, whose strongest bonds, judged by their lengths, form layers, lies 119 meV per atom below the crystal.", "The ground state's bands, in r²SCAN, touch or overlap only slightly, and that functional can close a real gap."]}, "run_times": {"this_property": ["HSE06 single point with band energies, 4 runs (2 atoms, 7×7×7 k-mesh): from 6 s to 7 s (both of those: bands at 3 k-points) on 16 vCPUs (AMD EPYC), summing to 27 s.", "r²SCAN+SOC single point with band energies (2 atoms, 7×7×7 k-mesh, with a search for the band edges over many further k-points): 7 s on 4 vCPUs (AMD EPYC).", "HSE06+SOC single point with band energies, 4 runs (2 atoms, 7×7×7 k-mesh, bands at 3 k-points): 21 to 29 s each on 16 vCPUs (AMD EPYC), summing to 95 s.", "Together these used 33 vCPU-minutes."]}}